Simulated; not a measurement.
{"formula": "V4InC2P", "space_group": "P-6m2", "property": "Bader charges", "method": {"name": "r²SCAN, with Bader's analysis of the density", "program": "our DFT code", "known_error": "In our tests on over 100 crystals, our DFT code's and VASP's mean charges of an element differed by 0.01 e in the median, and by about 0.3 e at most, in perchlorates, where our DFT code's match a calculation with all the electrons."}, "notes": ["Sites are numbered by element in the order of the structure's list, and are given only where an element's atoms differ by 0.05 e or more.", "A Bader charge is not an oxidation state: in a salt it's usually smaller, and in an alloy it also counts how the atoms share the space.", "Our own script averages the atoms' charges, and gives any maximum of the density on a bond between two like atoms of a non-metal or metalloid to those atoms.", "Electrons between the atoms, as in an electride, count as an atom's unless the density has a maximum there."], "structure": {"cell": {"a": 3.03, "c": 12.197}, "sites": [["V", "2g", 0, 0, 0.3665], ["V", "2h", "1/3", "2/3", 0.1912], ["In", "1a", 0, 0, 0], ["C", "2i", "2/3", "1/3", 0.273], ["P", "1d", "1/3", "2/3", 0.5]], "relaxed_in": "r²SCAN", "starting_structure": "a calculated one from the Open Quantum Materials Database"}, "values": {"mean_charges_e": {"V": 1.29, "In": -0.5, "C": -1.78, "P": -1.08}, "charges_of_unlike_sites_e": {"V1": 1.37, "V2": 1.2}, "mean_basin_volumes_Å3": {"V": 9.1, "In": 21.9, "C": 11.2, "P": 16.2}}, "ground_state": {"method": "r²SCAN", "program": "our DFT code", "energy_above_hull_meV_per_atom": 40, "magnetic_order": "none"}, "run_times": {"this_property": ["Our DFT code, r²SCAN single point with Bader charges (8 atoms, 1,024 k-points): 26 s on 4 vCPUs (AMD EPYC)."]}}